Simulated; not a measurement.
{"formula": "VMnRu", "space_group": "I4mm", "property": "orbital make-up of the electronic states", "method": {"name": "r²SCAN, with Löwdin's projections of the states", "program": "our DFT code", "known_error": "In our tests on 61 crystals, our DFT code and VASP agreed within 0.05 eV on a centre and 1 point on a share nine times in ten, but another choice of orbitals often changes a share by 10 to 60% of itself, and typically moves a centre by 0.1 eV, or by 0.3 for an early metal's d and 0.7 for a metal's p."}, "notes": ["Our DFT code projects the states on free atoms' orbitals, made orthogonal by Löwdin's method, and our own script averages over energy, so counts and shares are approximate.", "A shell's centre is the mean energy of the middle 80% of its filled states, over all its element's atoms, and its marks are the means around their 10% and 90% points. Its count includes its share of the bonds, so a formally empty shell has one too.", "Energies are from the Fermi level, and states are counted down to −12 eV, or −17 for V 3d. A shell may have gaps between its marks, so its centre is a mean and needn't be a level. Weight in a distant band can pull a mark far out, and the centre too.", "Densities of states are of both spins, and are converged to about 5%, except beside narrow peaks and in dips. Those at the Fermi level are averaged over about 0.1 eV, so beside a steep edge they take in its tail.", "The rest of the states lies in shells that aren't named, such as most elements' outer s, or in no orbital, as between the atoms. Most metals' empty p shells aren't projected on, so their neighbours' counts and shares take in part of that weight.", "The remaining notes are on the crystal's structure and ground state.", "r²SCAN can give a metal moments that are too large, or that the real one lacks, and can choose the wrong order.", "r²SCAN's large moments on Mn made several metals' volumes over 5% too large in our tests."], "structure": {"cell": {"a": 3.018, "c": 9.012}, "sites": [["V", "2a", 0, 0, 0], ["Mn", "2a", 0, 0, 0.3299], ["Ru", "2a", 0, 0, 0.6488]], "relaxed_in": "r²SCAN", "starting_structure": "a calculated one from the Alexandria database"}, "values": {"filled_shells": {"V 3d": {"electrons_per_atom": 3.9, "centre_eV": -2.19, "lower_mark_eV": -4.3, "upper_mark_eV": -0.5}, "Mn 3d": {"electrons_per_atom": 5.6, "centre_eV": -2.77, "lower_mark_eV": -4.4, "upper_mark_eV": -1.0}, "Ru 4d": {"electrons_per_atom": 7.4, "centre_eV": -2.94, "lower_mark_eV": -4.7, "upper_mark_eV": -1.0}}, "states_at_the_fermi_level_per_eV_per_atom": 0.96, "mean_states_per_eV_per_atom_in_ranges_from_the_fermi_level": {"−1.5 to 0 eV": 0.99, "−0.3 to 0 eV": 1.02, "0 to 0.3 eV": 0.58, "0 to 1.5 eV": 0.87}, "shares_at_the_fermi_level_percent": {"V 3d": 32, "Ru 4d": 32, "Mn 3d": 18, "the rest": 18}, "states_at_the_fermi_level_per_eV_per_atom_of_its_element": {"V 3d": 0.93, "Mn 3d": 0.51, "Ru 4d": 0.92}}, "ground_state": {"method": "r²SCAN", "program": "our DFT code", "energy_above_hull_meV_per_atom": 23, "magnetic_order": "antiferromagnetic"}, "notes_on_the_results": {"notes": ["Within 1.5 eV of the Fermi level the density of states, per eV and atom and averaged over about 0.1 eV, is highest (2.01) at the upper end of that range. Within 1.5 eV of the Fermi level it is lowest (0.30) at −0.50 eV."]}, "run_times": {"this_property": ["Our DFT code, r²SCAN single point with density of states (6 atoms, 576 k-points, 3,872-point k-mesh for the density of states, spin-polarised): 38 s on 16 vCPUs (Intel Xeon)."]}}